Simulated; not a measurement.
{"material": "amorphous Si₀.₆Ta₀.₄O₁.₆N₀.₄ on monolayer WS₂", "family": "amorphous insulators on monolayer channels", "design": {"channel": "WS2", "host": "Si", "guest": "Ta", "share": 0.4, "nitrogen": 0.2}, "what": "one periodic stack of amorphous Si₀.₆Ta₀.₄O₁.₆N₀.₄ and monolayer WS₂, with two interfaces", "formula": "Ta16W12H8N16O68S24Si24", "method": "A stack is periodic, with one perfect trigonal prismatic sheet of 12 formula units between the two faces of a film of the insulator. The film was melted and quenched alone by the learned potential PET-MAD, with every mass set to 25 u, and four hydrogens on each face, which extra anions balance (two H₂O in an oxide). Restraints kept it within 21 Å, the anions apart, and each hydrogen on an anion near its face. That potential, with D3's dispersion, laid the sheet on the film and set the stack's height. Then r²SCAN+rVV10 relaxed its atoms for up to about eight steps at Γ, and r²SCAN at one other k-point lined up the sheet and the film's middle by the potentials at their atoms. The insulator's edges are medians over 6 cells of the glass alone, which PET-MAD quenched and r²SCAN relaxed. They are from PBE0 with 1/ε∞ of exact exchange, in one snapshot of PET-MAD's zero-point and 300 K vibrations. The sheet is cut from the 2H crystal, as r²SCAN+rVV10 relaxes that. Its edges are the free sheet's in HSE06, each moved as spin–orbit coupling moves r²SCAN's. The code is our DFT code, but for the crystal, the spin–orbit shifts and the glass's ε∞, which are VASP's.", "check_against_measurements": {"summary": "This method failed its check, against 20 barriers for holes by photoemission on MoS₂ and WS₂ of one or more layers. A change of insulator was 1.31 eV off (root mean square), where 0.5 was allowed and predicting no change gives 1.28. The values were 1.0 eV off, and the worst, one each of TiO₂ and ZnO, 2.5 eV. Three changes of channel on silica were 0.95 eV off, against 0.57. Six conduction edges by internal photoemission were from 0.4 eV too low to 1.4 eV too high. These figures are from before hydrogen was tethered to the anions in the melt. The channel's gap, which the barrier for electrons subtracts, is unchecked, as are the density, the permittivity and the bonds.", "properties": {}}, "caveats": ["The barriers rest on the dipoles of the film's faces, which the potential and the assumed amount of hydrogen set, and the standard errors leave that out. The potential feels no long-range field, and nothing keeps a film unpolarised. So a stack's barriers are for the film's middle, between faces whose own can differ by 2 eV. An insulator that is grown on a sheet may meet it quite differently, and its screening of the sheet's gap isn't included.", "A stack has a gap if r²SCAN gives it over 0.3 eV at its one k-point. The others are averaged in, and the mean is unsound if they are the majority.", "By our own rule, a cell is partly crystallised if its cations' strongest Bragg peak is over half a perfect crystal's. Glassy ones have 0.15 to 0.4 of it, and some lie between.", "The hybrid's gaps of these glasses can miss those of real films by about 2 eV either way. Silica's is 9.9 eV against a measured 8.9 (Afanas'ev and Stesmans, 2000).", "The quick quench leaves defects in some films, such as molecules of water, or silicon with under four anions."], "against_photoemission": "This very pair wasn't compared. In the check's SiO₂ on monolayer WS₂, the barrier for holes is 0.97 eV above one group's measured value. In the check's SiO₂ on multilayer WS₂, the insulator's conduction edge over the channel's valence edge is 0.59 eV above one group's measured value, and the barrier for holes is 0.85 eV above one group's measured value. Nitrogen moves the valence edge, and this design may miss by another amount.", "this_stack": {"electron_barrier_ev": 1.087, "hole_barrier_ev": 2.294, "r2scan_gap_at_one_k_point_ev": 0.044}, "mean_of_all_stacks": {"electron_barrier_ev": 1.044, "hole_barrier_ev": 2.334, "percent_with_a_gap": 81.25}, "partly_crystallised": false, "strongest_bragg_peak_of_the_cations": 0.257, "closest_pair_across_without_hydrogen": {"atoms": "S–O", "angstrom": 3.05}, "hydrogens_on_no_anion": 0, "oxygens_with_two_or_more_hydrogens": 0, "silicons_with_under_four_anions": 2, "quench_ps": 14.7, "structure_from_learned_potential": {"lattice_angstrom": [[10.97, 0.0, 0.0], [-5.485, 9.5, 0.0], [0.0, 0.0, 27.877]], "sites_fractional": [["W", 0.1711, 0.6605, 0.0566], ["S", 0.8394, 0.3295, 0.0003], ["S", 0.8406, 0.3302, 0.1126], ["W", 0.3406, 0.9988, 0.0563], ["S", 0.0064, 0.6622, 0.0005], ["S", 0.0062, 0.6636, 0.1125], ["W", 0.1726, 0.1626, 0.0553], ["S", 0.8397, 0.8296, 0.0002], ["S", 0.8408, 0.8301, 0.1123], ["W", 0.3401, 0.4965, 0.0559], ["S", 0.0055, 0.1625, 0.9998], ["S", 0.0077, 0.1636, 0.112], ["W", 0.5097, 0.8301, 0.0571], ["S", 0.1736, 0.4964, 0.9999], ["S", 0.1736, 0.4954, 0.1123], ["W", 0.5073, 0.3297, 0.0557], ["S", 0.1737, 0.9954, 0.9995], ["S", 0.173, 0.9971, 0.1118], ["W", 0.6735, 0.6628, 0.0566], ["S", 0.3404, 0.3303, 0.9995], ["S", 0.3396, 0.3289, 0.1108], ["W", 0.8399, 0.9966, 0.0565], ["S", 0.5079, 0.6643, 0.0007], ["S", 0.506, 0.6616, 0.1128], ["W", 0.6734, 0.1632, 0.0568], ["S", 0.3416, 0.8291, 0.0024], ["S", 0.3399, 0.8302, 0.1115], ["W", 0.8397, 0.496, 0.0565], ["S", 0.5073, 0.1626, 0.0001], ["S", 0.5062, 0.1639, 0.1125], ["W", 0.0067, 0.8295, 0.056], ["S", 0.674, 0.4971, 0.0001], ["S", 0.6725, 0.4958, 0.1124], ["W", 0.0065, 0.3294, 0.056], ["S", 0.6732, 0.9967, 0.0008], ["S", 0.6743, 0.9972, 0.1131], ["Ta", 0.349, 0.9763, 0.649], ["Ta", 0.86, 0.7478, 0.4632], ["O", 0.1894, 0.7958, 0.8101], ["Si", 0.5551, 0.5691, 0.6309], ["O", 0.3259, 0.9014, 0.9017], ["N", 0.3042, 0.3206, 0.3919], ["O", 0.9642, 0.9455, 0.6162], ["Ta", 0.1149, 0.7571, 0.7446], ["N", 0.2246, 0.8948, 0.6965], ["Si", 0.0872, 0.0818, 0.4805], ["O", 0.2218, 0.1982, 0.67], ["Si", 0.1436, 0.6804, 0.5628], ["O", 0.0305, 0.3378, 0.7621], ["Si", 0.2247, 0.9633, 0.5433], ["O", 0.7469, 0.6461, 0.8718], ["Si", 0.6953, 0.1999, 0.5481], ["O", 0.4889, 0.8536, 0.4704], ["O", 0.5186, 0.5873, 0.8216], ["N", 0.6765, 0.8735, 0.889], ["O", 0.2727, 0.4264, 0.7201], ["O", 0.1027, 0.2338, 0.472], ["O", 0.2207, 0.0666, 0.3519], ["O", 0.321, 0.8619, 0.4083], ["Si", 0.5839, 0.9312, 0.608], ["Si", 0.2964, 0.1346, 0.2989], ["N", 0.1767, 0.1939, 0.7709], ["N", 0.3129, 0.0098, 0.2705], ["O", 0.3221, 0.3441, 0.8545], ["O", 0.2552, 0.5153, 0.8089], ["N", 0.468, 0.8833, 0.3249], ["O", 0.9576, 0.8955, 0.3098], ["Si", 0.6818, 0.6374, 0.818], ["O", 0.0182, 0.8695, 0.7624], ["O", 0.7589, 0.7828, 0.789], ["O", 0.9305, 0.9391, 0.4796], ["Ta", 0.6085, 0.4527, 0.5336], ["N", 0.6581, 0.1516, 0.4892], ["O", 0.4533, 0.6718, 0.3915], ["Ta", 0.4772, 0.0202, 0.4501], ["Si", 0.2913, 0.154, 0.4018], ["O", 0.844, 0.0796, 0.3035], ["O", 0.1513, 0.0629, 0.5319], ["O", 0.4683, 0.8879, 0.6529], ["O", 0.2339, 0.7526, 0.6128], ["Si", 0.1981, 0.1997, 0.8323], ["Ta", 0.1133, 0.1353, 0.6137], ["O", 0.7128, 0.7087, 0.4234], ["Si", 0.8831, 0.8886, 0.7529], ["O", 0.5044, 0.8267, 0.5636], ["Ta", 0.1245, 0.3238, 0.409], ["O", 0.1592, 0.2909, 0.5685], ["O", 0.6858, 0.3494, 0.7197], ["O", 0.6918, 0.8499, 0.3543], ["O", 0.8952, 0.0431, 0.7611], ["O", 0.1499, 0.4839, 0.6379], ["O", 0.9902, 0.1951, 0.6354], ["Ta", 0.3089, 0.7116, 0.3756], ["O", 0.0109, 0.1222, 0.3875], ["O", 0.9751, 0.6813, 0.4375], ["O", 0.8691, 0.3612, 0.2705], ["O", 0.2549, 0.0262, 0.5992], ["O", 0.7683, 0.632, 0.514], ["O", 0.7071, 0.5203, 0.7898], ["O", 0.4395, 0.2839, 0.3159], ["N", 0.6158, 0.9245, 0.8801], ["O", 0.2565, 0.6827, 0.524], ["Ta", 0.661, 0.0101, 0.3409], ["Ta", 0.3021, 0.6554, 0.6628], ["O", 0.3727, 0.5863, 0.8957], ["N", 0.1609, 0.5314, 0.4108], ["N", 0.365, 0.9678, 0.5146], ["Si", 0.1898, 0.4826, 0.7552], ["N", 0.1765, 0.1896, 0.2796], ["Ta", 0.0505, 0.4623, 0.3003], ["Ta", 0.3285, 0.8477, 0.2768], ["Si", 0.019, 0.1908, 0.7816], ["O", 0.0405, 0.1831, 0.8403], ["Ta", 0.0087, 0.0838, 0.3216], ["Si", 0.4058, 0.8281, 0.5201], ["N", 0.2163, 0.6346, 0.7281], ["N", 0.6549, 0.0974, 0.3998], ["O", 0.5044, 0.4937, 0.5777], ["O", 0.9324, 0.5003, 0.3509], ["Si", 0.7122, 0.225, 0.2792], ["Ta", 0.1838, 0.8899, 0.8645], ["O", 0.3465, 0.4631, 0.3055], ["O", 0.2165, 0.0718, 0.8531], ["O", 0.8588, 0.2471, 0.5593], ["O", 0.4282, 0.2997, 0.7328], ["Si", 0.7553, 0.2322, 0.4393], ["O", 0.1421, 0.4204, 0.2498], ["Ta", 0.9658, 0.5078, 0.4141], ["O", 0.5733, 0.5451, 0.3556], ["O", 0.607, 0.0822, 0.5897], ["N", 0.9402, 0.5986, 0.7281], ["Si", 0.7849, 0.4948, 0.7462], ["O", 0.8279, 0.8494, 0.6981], ["O", 0.0116, 0.7825, 0.8917], ["Si", 0.3645, 0.5079, 0.8461], ["O", 0.4945, 0.3737, 0.4863], ["Ta", 0.0362, 0.3531, 0.5911], ["O", 0.1772, 0.0535, 0.4417], ["O", 0.5728, 0.4487, 0.6601], ["O", 0.0243, 0.5181, 0.5654], ["O", 0.0979, 0.7963, 0.5445], ["O", 0.6244, 0.2274, 0.2333], ["O", 0.9274, 0.3022, 0.4295], ["N", 0.4496, 0.6242, 0.6524], ["O", 0.7721, 0.3915, 0.4365], ["Si", 0.5396, 0.3143, 0.6924], ["Si", 0.2742, 0.2792, 0.7232], ["Si", 0.6079, 0.6961, 0.3786], ["O", 0.3526, 0.3797, 0.2156], ["O", 0.4809, 0.165, 0.6657], ["O", 0.0663, 0.3352, 0.34], ["Si", 0.4208, 0.4076, 0.3434], ["O", 0.4291, 0.1482, 0.4188], ["Si", 0.2529, 0.364, 0.2598], ["N", 0.1935, 0.669, 0.3124], ["O", 0.7245, 0.9374, 0.6261], ["O", 0.6653, 0.3289, 0.5591], ["O", 0.7188, 0.6958, 0.6219], ["Si", 0.8078, 0.8557, 0.6414], ["O", 0.3725, 0.7951, 0.219], ["H", 0.3694, 0.4411, 0.1886], ["H", 0.3669, 0.8102, 0.1845], ["H", 0.0245, 0.8653, 0.3026], ["H", 0.5238, 0.1616, 0.2336], ["H", 0.3433, 0.8737, 0.9338], ["H", 0.3028, 0.5391, 0.9205], ["H", 0.9079, 0.7254, 0.8854], ["H", 0.7037, 0.6706, 0.8975]]}, "structure_after_r2scan": {"lattice_angstrom": [[10.97, 0.0, 0.0], [-5.485, 9.5, 0.0], [0.0, 0.0, 27.877]], "sites_fractional": [["W", 0.2343, 0.6702, 0.0529], ["S", 0.9025, 0.3379, 0.9967], ["S", 0.9027, 0.3378, 0.1091], ["W", 0.4027, 0.0073, 0.0524], ["S", 0.0693, 0.6713, 0.9967], ["S", 0.0695, 0.6715, 0.1093], ["W", 0.237, 0.1722, 0.0525], ["S", 0.9029, 0.8383, 0.9969], ["S", 0.9035, 0.8384, 0.1092], ["W", 0.4034, 0.5045, 0.0526], ["S", 0.0691, 0.1714, 0.9966], ["S", 0.0704, 0.1721, 0.1089], ["W", 0.5729, 0.8392, 0.053], ["S", 0.2364, 0.505, 0.9966], ["S", 0.2365, 0.5046, 0.1088], ["W", 0.5691, 0.3378, 0.0522], ["S", 0.2346, 0.0048, 0.9962], ["S", 0.2362, 0.0056, 0.1089], ["W", 0.7368, 0.6717, 0.0532], ["S", 0.403, 0.3385, 0.9961], ["S", 0.4037, 0.3378, 0.1084], ["W", 0.9026, 0.0049, 0.053], ["S", 0.5714, 0.672, 0.997], ["S", 0.5697, 0.6711, 0.1092], ["W", 0.736, 0.1711, 0.0529], ["S", 0.4039, 0.8383, 0.9977], ["S", 0.4035, 0.8395, 0.1079], ["W", 0.9039, 0.505, 0.0529], ["S", 0.5702, 0.1717, 0.9961], ["S", 0.5693, 0.1722, 0.1087], ["W", 0.0696, 0.8378, 0.0529], ["S", 0.7373, 0.5056, 0.9967], ["S", 0.7359, 0.5038, 0.1089], ["W", 0.0694, 0.3384, 0.0527], ["S", 0.7374, 0.0056, 0.9969], ["S", 0.737, 0.0056, 0.1095], ["Ta", 0.3537, 0.9896, 0.6469], ["Ta", 0.8364, 0.7377, 0.4649], ["O", 0.1845, 0.8201, 0.8065], ["Si", 0.5361, 0.5684, 0.6299], ["O", 0.3049, 0.8739, 0.8991], ["N", 0.2856, 0.3086, 0.3891], ["O", 0.9454, 0.9493, 0.6202], ["Ta", 0.1098, 0.7731, 0.7402], ["N", 0.222, 0.9099, 0.6947], ["Si", 0.0773, 0.0726, 0.4788], ["O", 0.2085, 0.2116, 0.6778], ["Si", 0.1226, 0.6788, 0.5666], ["O", 0.0272, 0.3467, 0.768], ["Si", 0.2195, 0.9616, 0.5405], ["O", 0.7206, 0.6511, 0.8717], ["Si", 0.6527, 0.1823, 0.548], ["O", 0.4491, 0.8209, 0.4651], ["O", 0.5054, 0.5631, 0.8102], ["N", 0.6665, 0.9174, 0.8814], ["O", 0.2753, 0.4421, 0.7278], ["O", 0.0927, 0.2254, 0.4717], ["O", 0.1982, 0.0532, 0.3481], ["O", 0.2689, 0.8494, 0.4102], ["Si", 0.5555, 0.9147, 0.6056], ["Si", 0.2693, 0.1231, 0.2952], ["N", 0.1744, 0.2057, 0.777], ["N", 0.2927, 0.0029, 0.2661], ["O", 0.3103, 0.3522, 0.8613], ["O", 0.2518, 0.5307, 0.8147], ["N", 0.4474, 0.8871, 0.3238], ["O", 0.9308, 0.8767, 0.3171], ["Si", 0.6733, 0.6403, 0.8152], ["O", 0.0028, 0.8764, 0.7598], ["O", 0.7439, 0.7919, 0.7901], ["O", 0.9182, 0.9296, 0.481], ["Ta", 0.5773, 0.4437, 0.5313], ["N", 0.6332, 0.1291, 0.4902], ["O", 0.4258, 0.6454, 0.3884], ["Ta", 0.4579, 0.0007, 0.4414], ["Si", 0.271, 0.1416, 0.3979], ["O", 0.8141, 0.0612, 0.3042], ["O", 0.1576, 0.0628, 0.5259], ["O", 0.4532, 0.8823, 0.6538], ["O", 0.2196, 0.7479, 0.6154], ["Si", 0.1902, 0.206, 0.8383], ["Ta", 0.0654, 0.1477, 0.6296], ["O", 0.6891, 0.6913, 0.4237], ["Si", 0.8671, 0.8953, 0.7527], ["O", 0.4817, 0.8155, 0.5598], ["Ta", 0.1138, 0.3237, 0.4111], ["O", 0.1035, 0.2656, 0.5762], ["O", 0.6844, 0.3669, 0.7186], ["O", 0.6682, 0.8319, 0.3554], ["O", 0.8912, 0.054, 0.7628], ["O", 0.134, 0.4822, 0.6414], ["O", 0.944, 0.2033, 0.6509], ["Ta", 0.3042, 0.7264, 0.3771], ["O", 0.9916, 0.1178, 0.3864], ["O", 0.9551, 0.675, 0.4425], ["O", 0.839, 0.3576, 0.2768], ["O", 0.2668, 0.0236, 0.5956], ["O", 0.7448, 0.6236, 0.5164], ["O", 0.7304, 0.5444, 0.7891], ["O", 0.4135, 0.2712, 0.3118], ["N", 0.6279, 0.9871, 0.8697], ["O", 0.2268, 0.6685, 0.5268], ["Ta", 0.6369, 0.9922, 0.3464], ["Ta", 0.2811, 0.6497, 0.6644], ["O", 0.4267, 0.6186, 0.8905], ["N", 0.1501, 0.5218, 0.4176], ["N", 0.3481, 0.9522, 0.51], ["Si", 0.1846, 0.4943, 0.7606], ["N", 0.1456, 0.1759, 0.2789], ["Ta", 0.0284, 0.4617, 0.3048], ["Ta", 0.3015, 0.8373, 0.2771], ["Si", 0.0141, 0.1978, 0.7858], ["O", 0.0299, 0.1844, 0.8448], ["Ta", 0.9799, 0.0673, 0.3228], ["Si", 0.3765, 0.8111, 0.5163], ["N", 0.2014, 0.6396, 0.7317], ["N", 0.6472, 0.101, 0.4019], ["O", 0.4833, 0.4918, 0.5774], ["O", 0.9154, 0.4897, 0.3596], ["Si", 0.6884, 0.216, 0.285], ["Ta", 0.1728, 0.8912, 0.8645], ["O", 0.3246, 0.4504, 0.3019], ["O", 0.21, 0.0784, 0.8591], ["O", 0.8159, 0.2438, 0.5638], ["O", 0.4249, 0.3055, 0.737], ["Si", 0.7427, 0.2257, 0.445], ["O", 0.106, 0.4065, 0.2531], ["Ta", 0.9603, 0.5039, 0.4219], ["O", 0.5547, 0.5305, 0.352], ["O", 0.5639, 0.063, 0.5903], ["N", 0.9377, 0.622, 0.7163], ["Si", 0.7923, 0.5158, 0.7411], ["O", 0.7989, 0.8551, 0.6994], ["O", 0.9949, 0.7792, 0.8862], ["Si", 0.3696, 0.5152, 0.8446], ["O", 0.4668, 0.3795, 0.4826], ["Ta", 0.9894, 0.3531, 0.5962], ["O", 0.1524, 0.0399, 0.4356], ["O", 0.5486, 0.4492, 0.6616], ["O", 0.9903, 0.5244, 0.5733], ["O", 0.0857, 0.7983, 0.5474], ["O", 0.5906, 0.1984, 0.2393], ["O", 0.9155, 0.2951, 0.4339], ["N", 0.4334, 0.6267, 0.6517], ["O", 0.766, 0.387, 0.4479], ["Si", 0.532, 0.3224, 0.6944], ["Si", 0.2724, 0.2916, 0.7291], ["Si", 0.5826, 0.676, 0.3784], ["O", 0.301, 0.3629, 0.2103], ["O", 0.4789, 0.1746, 0.6678], ["O", 0.0493, 0.3367, 0.3437], ["Si", 0.3988, 0.3961, 0.3405], ["O", 0.4093, 0.1343, 0.4142], ["Si", 0.2163, 0.3485, 0.2596], ["N", 0.1686, 0.6637, 0.316], ["O", 0.7003, 0.9286, 0.6221], ["O", 0.6082, 0.3021, 0.557], ["O", 0.7023, 0.6927, 0.6234], ["Si", 0.7863, 0.8535, 0.6418], ["O", 0.3484, 0.7764, 0.2203], ["H", 0.3525, 0.4544, 0.1957], ["H", 0.3747, 0.8199, 0.1887], ["H", 0.9996, 0.848, 0.3228], ["H", 0.4894, 0.1302, 0.2434], ["H", 0.3413, 0.8589, 0.9295], ["H", 0.3721, 0.5912, 0.9198], ["H", 0.8902, 0.7226, 0.8845], ["H", 0.667, 0.6714, 0.8948]]}, "definitions": "The barrier for holes is the channel's valence edge less the insulator's, and that for electrons is the insulator's conduction edge less the channel's. By our own rule, the glass's valence edge passes over one filled level for every 20 anions, which in oxides usually puts it 0.2 to 0.7 eV under the highest, and with nitrogen can put it further. Its conduction edge passes over up to as many empty levels that are spread over fewer than ten atoms.", "run_times": ["r²SCAN and HSE06 on the channel in our DFT code, 2 runs (3 to 12 atoms): 22 to 28 s each on 16 vCPUs (AMD EPYC, Intel Xeon).", "melt, quench and vibrations of the glass with PET-MAD, 6 runs (105 atoms): 845 to 952 s each on 4 vCPUs (Intel Xeon).", "r²SCAN relaxation of the glass in our DFT code, 6 runs (105 atoms): 141 to 367 s each on 16 vCPUs (AMD EPYC, Intel Xeon).", "levels of the glass in our DFT code, once with HSE06 and twice with dielectric-dependent PBE0, 6 runs (105 atoms): 187 to 433 s each on 16 vCPUs (AMD EPYC, Intel Xeon).", "melt and quench of the film with PET-MAD, 16 runs (132 atoms): 909 to 2,405 s each on 4 vCPUs (AMD EPYC, Intel Xeon).", "relaxation of the sheet on the film with PET-MAD and D3, 16 runs (168 atoms): 237 to 1,228 s each on 4 vCPUs (AMD EPYC, Intel Xeon).", "r²SCAN+rVV10 relaxation of the stack in our DFT code, 16 runs (168 atoms): 63 to 163 s each on 16 vCPUs (AMD EPYC, Intel Xeon)."]}